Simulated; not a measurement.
{"material": "amorphous Al₅₅Hf₃₄Mg₁₁ oxynitride with 5% N", "family": "amorphous high-κ oxides", "design": {"base": "Al", "second": "Mg", "second_percent": 11, "third": "Hf", "third_percent": 34, "fourth": null, "fourth_percent": 0, "nitrogen": 5}, "nominal_atomic_percent": {"Al": 21.35, "Hf": 13.2, "Mg": 4.27, "N": 3.06, "O": 58.12}, "method": "One cell of this glass, which learned potentials quenched from the melt and DFT then relaxed. One cell's values scatter about the glass's. Springs kept the hot anions from pairing. So fast a quench leaves more disorder than a real glass has, and the composition may really crystallise or unmix. VASP then calculated the cells in r²SCAN+rVV10 at one k-point, without spin. A cell counts as relaxed if no force is over 0.15 eV/Å. A learned potential proposes how the ions follow a strain or a field, and directions in which it slides are pinned. That can leave one cell's modulus a fifth too high. The moduli are Voigt's averages, an upper bound. Neighbours are counted within 1.32 times the cation's usual distance to its three nearest anions, and their means are over the cations. The mean bond length averages each kind of bond's median. The formation energy is from the elements' crystals and molecules, whose runs had their own cutoff and k-meshes, with no correction. The electrons' responses are plain r²SCAN's. The spectrum is of independent electrons on a finer mesh, with the empty bands raised by HSE06's shift. Tauc's line is fitted where α is 30,000 to 200,000 per cm, and no gap is given where it ends well below the cells' lowest transitions. The index is at 633 nm, from ε∞ in a finite field, with that spectrum's dispersion.", "check_against_measurements": {"summary": "Against measurements on dense films and bulk glasses of oxides and oxynitrides, this method's mean error, and its root-mean-square error in a change, were: density 1% low and 5% (45 cases); Young's modulus 18% low and 21% (29 cases); index 1% high and 3% (34 cases); dielectric constant κ 3% low and 37% (76 cases); Tauc gap 13% low and 23% (31 cases, and 1 with no value). Over amorphous materials of all sorts, they were 1% high and 2% for 50 bond lengths, and 1% high and 13% for 53 coordination numbers. No formation energy or thermal conductivity was compared.", "properties": {"density": {"bar": "met", "least_change_taken_as_resolved": "12%"}, "Young's modulus": {"bar": "missed, with an error in a change of 21% (23% among films), against a bar of 11% and 64% for predicting no change", "least_change_taken_as_resolved": "26%"}, "refractive index": {"bar": "missed, with an error in a change of 4.1% among films, against a bar of 3.5% and 19% for predicting no change", "least_change_taken_as_resolved": "7%"}, "dielectric constant κ": {"bar": "missed, with an error in a change of 37% (45% among films), against a bar of 15% and 90% for predicting no change", "least_change_taken_as_resolved": "57%"}, "Tauc gap": {"bar": "missed, with an error in a change of 23%, against a bar of 9% and 39% for predicting no change", "least_change_taken_as_resolved": "26%"}, "mean bond length": {"bar": "missed, with an error in a change of 2.7% among films, against a bar of 2% and 22% for predicting no change", "least_change_taken_as_resolved": "4%"}, "mean coordination number": {"bar": "missed, with an error in a change of 13% (15% among films), against a bar of 10% and 69% for predicting no change", "least_change_taken_as_resolved": "17%"}}}, "atoms_in_the_cell": {"Al": 21, "Hf": 13, "Mg": 4, "N": 3, "O": 57}, "density_g_per_cm3": 6.041, "youngs_modulus_gpa": 174.499, "mean_coordination": 5.316, "mean_bond_length_angstrom": 1.959, "formation_energy_ev_per_atom": -3.297, "static_dielectric_constant": 12.315, "refractive_index": 1.894, "tauc_gap_ev": 5.222, "bulk_modulus_gpa": 155.039, "shear_modulus_gpa": 66.48, "electronic_dielectric_constant": 3.505, "hse06_gap_between_levels_at_gamma_ev": 4.812, "failures": [], "structure_from_the_learned_potential": {"cubic_cell_side_angstrom": 10.281, "positions_angstrom": {"Al": [[8.015, 7.387, 9.569], [2.836, 6.063, 9.354], [7.244, 8.248, 5.154], [6.757, 6.315, 2.257], [4.285, 5.518, 1.43], [0.916, 3.043, 6.289], [8.949, 4.296, 1.98], [7.623, 0.615, 4.94], [1.756, 0.104, 5.851], [2.171, 0.814, 8.32], [2.325, 2.997, 10.25], [0.003, 8.722, 4.858], [1.914, 10.255, 1.203], [3.917, 2.506, 2.006], [9.169, 6.264, 3.748], [9.474, 1.528, 0.481], [1.422, 4.265, 3.759], [3.148, 8.27, 6.821], [5.765, 9.434, 8.324], [6.92, 4.671, 9.796], [6.892, 3.982, 4.345]], "Hf": [[8.381, 9.025, 1.943], [4.557, 9.73, 4.026], [4.024, 3.882, 7.771], [0.762, 8.232, 9.443], [10.234, 4.635, 9.225], [8.656, 10.203, 7.784], [3.951, 6.023, 4.507], [7.144, 2.63, 7.444], [6.828, 1.379, 2.248], [1.317, 6.744, 2.001], [4.055, 2.55, 4.898], [8.367, 5.683, 6.959], [4.883, 8.539, 1.106]], "Mg": [[10.125, 1.415, 3.401], [5.5, 6.522, 7.524], [5.167, 1.534, 9.606], [1.039, 6.343, 6.414]], "N": [[6.21, 9.756, 5.172], [0.15, 5.152, 2.689], [7.789, 5.075, 3.19]], "O": [[7.702, 7.612, 3.478], [1.139, 6.17, 0.022], [6.12, 9.643, 2.372], [3.289, 2.096, 8.892], [2.155, 4.381, 8.93], [5.112, 6.81, 2.725], [9.305, 8.191, 0.269], [5.892, 3.398, 8.938], [6.996, 7.62, 0.914], [5.275, 2.725, 6.522], [8.607, 4.954, 0.365], [3.221, 0.656, 4.972], [8.737, 9.075, 5.708], [10.182, 7.821, 3.26], [5.143, 4.26, 4.095], [3.5, 3.972, 0.931], [4.341, 5.408, 6.364], [1.451, 8.341, 5.831], [8.447, 0.212, 3.416], [4.815, 1.477, 3.282], [2.698, 1.596, 1.124], [7.411, 8.742, 8.538], [1.045, 1.41, 7.025], [0.006, 9.235, 7.961], [3.882, 7.987, 5.069], [6.004, 5.157, 1.004], [1.426, 8.507, 1.107], [0.496, 2.944, 0.002], [9.555, 6.427, 5.469], [7.017, 6.133, 8.738], [0.2, 4.473, 7.14], [0.412, 3.02, 4.597], [7.483, 4.125, 6.009], [4.974, 9.781, 9.883], [2.908, 5.783, 2.663], [1.711, 10.13, 9.678], [8.359, 1.373, 6.349], [8.982, 1.383, 9.041], [2.7, 3.239, 6.265], [8.332, 4.018, 8.419], [2.019, 5.515, 4.93], [5.51, 2.236, 1.082], [7.128, 2.233, 4.125], [4.744, 8.244, 7.614], [7.94, 0.352, 0.848], [2.813, 3.178, 3.384], [4.404, 5.509, 8.832], [2.849, 9.945, 7.233], [0.241, 0.568, 1.612], [6.374, 0.798, 8.092], [8.691, 2.56, 1.815], [6.922, 6.837, 6.134], [3.675, 6.939, 0.462], [0.597, 0.068, 4.556], [9.527, 6.599, 8.494], [2.184, 7.189, 8.073], [3.474, 9.457, 2.174]]}}, "structure_relaxed_by_dft": {"cubic_cell_side_angstrom": 10.268, "positions_angstrom": {"Al": [[8.007, 7.374, 9.559], [2.832, 6.048, 9.346], [7.225, 8.242, 5.14], [6.753, 6.318, 2.265], [4.282, 5.502, 1.43], [0.911, 3.039, 6.278], [8.932, 4.289, 1.981], [7.621, 0.624, 4.929], [1.751, 0.095, 5.841], [2.165, 0.81, 8.306], [2.313, 2.984, 10.239], [10.264, 8.691, 4.865], [1.909, 10.236, 1.201], [3.91, 2.502, 2.008], [9.167, 6.263, 3.741], [9.437, 1.522, 0.463], [1.433, 4.265, 3.746], [3.142, 8.257, 6.818], [5.756, 9.416, 8.305], [6.913, 4.67, 9.792], [6.886, 3.98, 4.348]], "Hf": [[8.389, 9.018, 1.938], [4.546, 9.71, 4.02], [4.024, 3.868, 7.768], [0.768, 8.215, 9.433], [10.227, 4.636, 9.21], [8.63, 10.183, 7.751], [3.958, 6.012, 4.501], [7.161, 2.629, 7.451], [6.807, 1.368, 2.251], [1.328, 6.736, 1.997], [4.054, 2.537, 4.904], [8.358, 5.681, 6.949], [4.883, 8.522, 1.105]], "Mg": [[10.117, 1.407, 3.39], [5.49, 6.503, 7.51], [5.168, 1.519, 9.588], [1.049, 6.333, 6.407]], "N": [[6.198, 9.76, 5.166], [0.155, 5.147, 2.682], [7.788, 5.077, 3.2]], "O": [[7.696, 7.607, 3.467], [1.14, 6.154, 0.027], [6.107, 9.62, 2.368], [3.281, 2.089, 8.884], [2.145, 4.371, 8.916], [5.109, 6.825, 2.735], [9.3, 8.163, 0.275], [5.892, 3.393, 8.936], [6.988, 7.608, 0.907], [5.279, 2.721, 6.516], [8.598, 4.969, 0.372], [3.21, 0.652, 4.96], [8.714, 9.077, 5.703], [10.166, 7.815, 3.247], [5.142, 4.261, 4.084], [3.488, 3.967, 0.924], [4.326, 5.396, 6.36], [1.452, 8.331, 5.835], [8.437, 0.22, 3.402], [4.812, 1.469, 3.277], [2.681, 1.594, 1.132], [7.402, 8.725, 8.526], [1.041, 1.407, 7.016], [0.002, 9.232, 7.963], [3.876, 7.976, 5.07], [5.997, 5.161, 1.014], [1.422, 8.495, 1.107], [0.485, 2.927, 10.264], [9.553, 6.458, 5.463], [7.008, 6.124, 8.721], [0.193, 4.474, 7.119], [0.421, 3.017, 4.58], [7.474, 4.123, 6.013], [4.965, 9.759, 9.863], [2.915, 5.769, 2.664], [1.718, 10.109, 9.663], [8.354, 1.388, 6.33], [8.919, 1.407, 9.009], [2.695, 3.229, 6.261], [8.331, 4.03, 8.419], [2.021, 5.509, 4.924], [5.493, 2.228, 1.074], [7.119, 2.237, 4.116], [4.733, 8.219, 7.615], [7.92, 0.344, 0.834], [2.822, 3.179, 3.381], [4.404, 5.497, 8.828], [2.854, 9.936, 7.221], [0.221, 0.553, 1.593], [6.363, 0.79, 8.07], [8.662, 2.556, 1.794], [6.904, 6.824, 6.112], [3.663, 6.925, 0.466], [0.587, 0.056, 4.551], [9.517, 6.594, 8.488], [2.18, 7.172, 8.063], [3.462, 9.445, 2.163]]}}, "run_times": ["melt and quench on the learned potential PET-MAD-S 1.6 (with VASP's single points, to correct its pressure), 6 runs (98 to 100 atoms): 3,504 to 3,808 s each on 4 vCPUs (Intel Xeon).", "r²SCAN+rVV10 relaxation in VASP, 6 runs (98 to 100 atoms): 288 to 857 s each on 16 vCPUs (AMD EPYC, Intel Xeon).", "r²SCAN response to a field in VASP, 4 runs (98 to 100 atoms): 512 to 1,451 s each on 16 vCPUs (AMD EPYC, Intel Xeon).", "r²SCAN+rVV10 force constants in VASP, 4 runs (98 to 100 atoms): 563 to 931 s each on 16 vCPUs (AMD EPYC, Intel Xeon).", "r²SCAN+rVV10 elastic constants in VASP, 5 runs (98 to 100 atoms): 621 to 1,045 s each on 16 vCPUs (AMD EPYC, Intel Xeon).", "HSE06 levels in VASP, 4 runs (98 to 100 atoms): 171 to 203 s each on 16 vCPUs (AMD EPYC).", "r²SCAN optical spectrum in VASP, 4 runs (98 to 100 atoms): 316 to 791 s each on 16 vCPUs (AMD EPYC).", "r²SCAN+rVV10 elastic constants in VASP, with no result: 904 s on 16 vCPUs (AMD EPYC)."]}